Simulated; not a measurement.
{"material": "amorphous La₀.₆Zr₀.₄O₁.₇ on AlGaAs₂", "family": "amorphous insulators on silicon, germanium and other cubic channels", "design": {"channel": "AlGaAs2", "host": "La", "guest": "Zr", "share": 0.4, "nitrogen": 0}, "what": "one periodic stack of amorphous La₀.₆Zr₀.₄O₁.₇ and AlGaAs₂(001), with two interfaces", "formula": "Al24Ga24La26Zr17As40O85", "method": "A stack is periodic, with two abrupt interfaces on AlGaAs₂(001), and has no native oxide, interlayer, hydrogen or fixed charge. Both of the channel's faces end in Al and Ga. The insulator has just enough extra anions to take the electrons of the faces' cut bonds. The channel is an unstrained, ordered cell of eight atoms, and not a random alloy. The insulator was melted and quenched between the faces by the learned potential PET-MAD, with every mass set to 25 u, under restraints that keep the channel whole, its back bonds free of anions, the anions apart and the film unpolarised. Then r²SCAN relaxed it for up to about eight steps at one k-point, with the channel's inner planes held, and lined up the two sides by the potentials at their atoms. The insulator's edges are medians over 6 cells of the glass alone, which PET-MAD quenched and r²SCAN relaxed. They are from PBE0 with 1/ε∞ of exact exchange, in one snapshot of PET-MAD's zero-point and 300 K vibrations. The channel's edges are HSE06's at r²SCAN's lattice, with the valence edge raised as spin–orbit coupling raises r²SCAN's. The code is our DFT code, but for the channel's lattice and spin–orbit shift and the glass's ε∞, which are VASP's.", "check_against_measurements": {"summary": "This method failed its check, against internal photoemission from one group on 12 channels and photoemission from seven groups on silicon. Between channels, a change in the insulator's conduction edge over the channel's valence edge was 0.68 eV off (root mean square), where 0.5 was allowed and predicting no change gives 0.70. A change of insulator was 0.69 eV off for electrons, against 0.64, and 0.87 for holes, against 0.92. Without silica, both were about twice as far off as predicting no change. Against internal photoemission, the conduction edges of insulators other than silica lay 0.5 eV too low on silicon, on average, and 0.5 eV too high on germanium. Barriers for holes were 0.7 eV too high on average, and Al₂O₃'s and HfO₂'s on silicon 0.9 to 2.3 eV too high. Nine of the alloy channels weren't compared, SiGe among them. The channel's gap, which the barrier for electrons subtracts, is unchecked, as are the density, the permittivity and the bonds.", "properties": {}}, "caveats": ["The potential feels no long-range field, and it sets where the ions near the interface end up, and so the interface's dipole. Melting eight pairs again in r²SCAN moved their mean barriers by up to 0.7 eV, and the standard errors leave that out.", "A stack has a gap if r²SCAN gives it over 0.3 eV at its one k-point. The others are averaged in, and the mean is unsound if they are the majority.", "By our own rule, a cell is partly crystallised if its cations' strongest Bragg peak is over half a perfect crystal's. Glassy ones have 0.15 to 0.4 of it, and some lie between.", "The hybrid's gaps of these glasses can miss those of real films by about 2 eV either way. Silica's is 9.9 eV against a measured 8.9 (Afanas'ev and Stesmans, 2000)."], "this_stack": {"electron_barrier_ev": 1.137, "hole_barrier_ev": 2.675, "r2scan_gap_at_one_k_point_ev": 2.224}, "mean_of_all_stacks": {"electron_barrier_ev": 1.336, "hole_barrier_ev": 2.476, "percent_with_a_gap": 100.0}, "partly_crystallised": false, "strongest_bragg_peak_of_the_cations": 0.218, "mean_atom_of_the_channel_faces": {"bonds_to_insulator_anions": 2.062, "bonds_to_insulator_cations": 0.0, "bonds_along_the_face": 0.0, "share_with_under_four_bonds": 0.0}, "largest_force_left_ev_angstrom": 0.128, "quench_ps": 13.8, "structure_from_learned_potential": {"lattice_angstrom": [[11.347, 0.0, 0.0], [0.0, 11.347, 0.0], [0.0, 0.0, 31.093]], "sites_fractional": [["Al", 0.9611, 0.9616, 0.4657], ["Ga", 0.2525, 0.268, 0.4496], ["Al", 0.9991, 0.5284, 0.4559], ["Ga", 0.2215, 0.7259, 0.4535], ["Al", 0.5207, 0.0103, 0.4584], ["Ga", 0.7316, 0.2178, 0.4595], ["Al", 0.4694, 0.4774, 0.4581], ["Ga", 0.7562, 0.7614, 0.4544], ["As", 0.1085, 0.3799, 0.4104], ["As", 0.3732, 0.1199, 0.4122], ["As", 0.1158, 0.8783, 0.4146], ["As", 0.3745, 0.6251, 0.4115], ["As", 0.6259, 0.3731, 0.4157], ["As", 0.8761, 0.1136, 0.4152], ["As", 0.6225, 0.8762, 0.4097], ["As", 0.8683, 0.6295, 0.408], ["Al", 0.9942, 0.2442, 0.3661], ["Ga", 0.248, 0.9981, 0.3659], ["Al", 0.9996, 0.7519, 0.3647], ["Ga", 0.2464, 0.4983, 0.3651], ["Al", 0.5, 0.2498, 0.3668], ["Ga", 0.7505, 0.9996, 0.3651], ["Al", 0.4988, 0.7496, 0.365], ["Ga", 0.7459, 0.4955, 0.3657], ["As", 0.1246, 0.125, 0.3193], ["As", 0.3754, 0.375, 0.3193], ["As", 0.1246, 0.625, 0.3193], ["As", 0.3754, 0.875, 0.3193], ["As", 0.6246, 0.125, 0.3193], ["As", 0.8754, 0.375, 0.3193], ["As", 0.6246, 0.625, 0.3193], ["As", 0.8754, 0.875, 0.3193], ["Al", 0.0, 0.0, 0.2737], ["Ga", 0.25, 0.25, 0.2737], ["Al", 0.0, 0.5, 0.2737], ["Ga", 0.25, 0.75, 0.2737], ["Al", 0.5, 0.0, 0.2737], ["Ga", 0.75, 0.25, 0.2737], ["Al", 0.5, 0.5, 0.2737], ["Ga", 0.75, 0.75, 0.2737], ["As", 0.1246, 0.375, 0.2281], ["As", 0.3754, 0.125, 0.2281], ["As", 0.1246, 0.875, 0.2281], ["As", 0.3754, 0.625, 0.2281], ["As", 0.6246, 0.375, 0.2281], ["As", 0.8754, 0.125, 0.2281], ["As", 0.6246, 0.875, 0.2281], ["As", 0.8754, 0.625, 0.2281], ["Al", 0.0, 0.25, 0.1825], ["Ga", 0.25, 0.0, 0.1825], ["Al", 0.0, 0.75, 0.1825], ["Ga", 0.25, 0.5, 0.1825], ["Al", 0.5, 0.25, 0.1825], ["Ga", 0.75, 0.0, 0.1825], ["Al", 0.5, 0.75, 0.1825], ["Ga", 0.75, 0.5, 0.1825], ["As", 0.1246, 0.125, 0.1369], ["As", 0.3754, 0.375, 0.1369], ["As", 0.1246, 0.625, 0.1369], ["As", 0.3754, 0.875, 0.1369], ["As", 0.6246, 0.125, 0.1369], ["As", 0.8754, 0.375, 0.1369], ["As", 0.6246, 0.625, 0.1369], ["As", 0.8754, 0.875, 0.1369], ["Al", 0.003, 0.9973, 0.092], ["Ga", 0.2511, 0.2492, 0.0897], ["Al", 0.0015, 0.501, 0.0895], ["Ga", 0.2561, 0.7433, 0.0927], ["Al", 0.509, 0.9921, 0.0902], ["Ga", 0.7458, 0.2538, 0.0919], ["Al", 0.4973, 0.5037, 0.0893], ["Ga", 0.7495, 0.7516, 0.0879], ["As", 0.1232, 0.3705, 0.0412], ["As", 0.388, 0.1235, 0.0457], ["As", 0.1335, 0.8703, 0.0484], ["As", 0.3803, 0.6349, 0.0425], ["As", 0.6252, 0.3804, 0.0434], ["As", 0.8705, 0.12, 0.0499], ["As", 0.621, 0.8676, 0.0382], ["As", 0.8901, 0.6389, 0.0423], ["Al", 0.9721, 0.2471, 0.0015], ["Ga", 0.2887, 0.9633, 0.008], ["Al", 0.0344, 0.7616, 0.9916], ["Ga", 0.2277, 0.5339, 0.0016], ["Al", 0.52, 0.2341, 0.9974], ["Ga", 0.7327, 0.0256, 0.0004], ["Al", 0.5008, 0.7432, 0.9801], ["Ga", 0.7858, 0.4822, 0.005], ["O", 0.2031, 0.5883, 0.8172], ["La", 0.3702, 0.3471, 0.546], ["O", 0.7571, 0.6, 0.5885], ["O", 0.8129, 0.0039, 0.5621], ["O", 0.5827, 0.3418, 0.5671], ["O", 0.8866, 0.3713, 0.8816], ["O", 0.3502, 0.9042, 0.6458], ["La", 0.1068, 0.6825, 0.7353], ["Zr", 0.6464, 0.6059, 0.9154], ["O", 0.2557, 0.4614, 0.9473], ["La", 0.0067, 0.3072, 0.5307], ["O", 0.4673, 0.491, 0.6977], ["La", 0.3592, 0.7252, 0.8287], ["O", 0.719, 0.203, 0.6287], ["Zr", 0.5368, 0.8705, 0.6408], ["O", 0.0284, 0.6782, 0.5755], ["Zr", 0.3243, 0.9252, 0.9121], ["O", 0.2669, 0.1399, 0.7051], ["La", 0.5928, 0.3897, 0.64], ["La", 0.4734, 0.736, 0.5257], ["Zr", 0.4728, 0.6624, 0.7228], ["O", 0.574, 0.2479, 0.6961], ["Zr", 0.2116, 0.4127, 0.8283], ["La", 0.2979, 0.9335, 0.7192], ["O", 0.1987, 0.2183, 0.5032], ["La", 0.223, 0.219, 0.9303], ["O", 0.6846, 0.7002, 0.5036], ["O", 0.627, 0.7643, 0.7456], ["O", 0.6137, 0.127, 0.8825], ["O", 0.6758, 0.9276, 0.8169], ["O", 0.2629, 0.7545, 0.5112], ["O", 0.1679, 0.4383, 0.5534], ["La", 0.3381, 0.1172, 0.6269], ["Zr", 0.8893, 0.2635, 0.639], ["O", 0.3308, 0.0869, 0.8816], ["O", 0.2068, 0.8398, 0.8759], ["La", 0.0975, 0.2646, 0.7343], ["O", 0.5581, 0.3493, 0.7935], ["La", 0.6573, 0.9308, 0.8911], ["O", 0.1583, 0.8364, 0.7917], ["O", 0.7081, 0.6156, 0.8547], ["O", 0.4664, 0.5846, 0.785], ["O", 0.7324, 0.5362, 0.7739], ["O", 0.4987, 0.5872, 0.9579], ["O", 0.6151, 0.1145, 0.4806], ["O", 0.3902, 0.1428, 0.556], ["O", 0.6184, 0.7687, 0.94], ["O", 0.8024, 0.013, 0.9446], ["Zr", 0.5615, 0.9445, 0.7665], ["Zr", 0.9869, 0.015, 0.5742], ["La", 0.8401, 0.0421, 0.7962], ["O", 0.7858, 0.2662, 0.5129], ["O", 0.0411, 0.1285, 0.7942], ["O", 0.1169, 0.6114, 0.4752], ["Zr", 0.5795, 0.5097, 0.8245], ["O", 0.9549, 0.9044, 0.8598], ["La", 0.3988, 0.3031, 0.7338], ["O", 0.3676, 0.3688, 0.4698], ["O", 0.0196, 0.1681, 0.9562], ["O", 0.0335, 0.0205, 0.5106], ["O", 0.373, 0.3323, 0.6271], ["O", 0.8662, 0.1263, 0.8737], ["O", 0.8706, 0.0927, 0.6828], ["O", 0.9257, 0.4748, 0.5003], ["O", 0.3868, 0.8525, 0.9703], ["La", 0.8867, 0.5116, 0.8261], ["O", 0.0864, 0.8696, 0.6955], ["O", 0.8817, 0.359, 0.9806], ["Zr", 0.1589, 0.6117, 0.5432], ["O", 0.0957, 0.1125, 0.8788], ["O", 0.5188, 0.9701, 0.7025], ["O", 0.5312, 0.7108, 0.6645], ["O", 0.9594, 0.8832, 0.619], ["La", 0.2044, 0.0397, 0.8202], ["O", 0.8552, 0.8874, 0.7456], ["Zr", 0.9702, 0.0136, 0.919], ["O", 0.5819, 0.8318, 0.5792], ["Zr", 0.9852, 0.2436, 0.8476], ["O", 0.779, 0.5406, 0.9479], ["O", 0.1082, 0.6321, 0.9767], ["O", 0.4587, 0.87, 0.877], ["Zr", 0.8994, 0.9118, 0.6818], ["O", 0.0045, 0.8647, 0.9519], ["O", 0.4185, 0.8213, 0.7655], ["La", 0.7859, 0.7925, 0.5617], ["O", 0.3518, 0.367, 0.8698], ["O", 0.2308, 0.4157, 0.7226], ["O", 0.4268, 0.0535, 0.7872], ["O", 0.235, 0.0275, 0.9568], ["O", 0.3014, 0.6941, 0.7062], ["O", 0.8719, 0.7024, 0.695], ["La", 0.1639, 0.7994, 0.6256], ["O", 0.5018, 0.5279, 0.51], ["La", 0.7226, 0.4725, 0.5305], ["Zr", 0.7928, 0.7164, 0.7505], ["O", 0.8655, 0.8533, 0.484], ["O", 0.9998, 0.1762, 0.5953], ["O", 0.8438, 0.2657, 0.7983], ["O", 0.2716, 0.2663, 0.7963], ["O", 0.7206, 0.915, 0.6595], ["O", 0.0987, 0.6159, 0.6641], ["O", 0.4455, 0.928, 0.4965], ["O", 0.6367, 0.1486, 0.9795], ["La", 0.7241, 0.3302, 0.7454], ["O", 0.4458, 0.2965, 0.9534], ["O", 0.0493, 0.3815, 0.801], ["O", 0.1168, 0.3521, 0.8805], ["O", 0.7822, 0.3993, 0.6745], ["O", 0.9452, 0.6916, 0.7916], ["O", 0.5997, 0.4153, 0.8906], ["La", 0.0103, 0.4884, 0.9317], ["O", 0.0146, 0.3404, 0.6738], ["O", 0.2813, 0.6446, 0.5902], ["O", 0.1742, 0.9848, 0.5833], ["O", 0.472, 0.5893, 0.8722], ["O", 0.8886, 0.3829, 0.5904], ["O", 0.5402, 0.0601, 0.6261], ["La", 0.2744, 0.5054, 0.6562], ["Zr", 0.4226, 0.452, 0.9214], ["La", 0.4723, 0.2023, 0.8419], ["O", 0.6825, 0.086, 0.7472], ["La", 0.9143, 0.5538, 0.6352], ["O", 0.9984, 0.6253, 0.8768], ["Zr", 0.6631, 0.0884, 0.6782], ["La", 0.2591, 0.0207, 0.5152], ["Zr", 0.0521, 0.7697, 0.8433], ["La", 0.7378, 0.2534, 0.9181], ["La", 0.6412, 0.1341, 0.5594]]}, "structure_after_r2scan": {"lattice_angstrom": [[11.347, 0.0, 0.0], [0.0, 11.347, 0.0], [0.0, 0.0, 31.093]], "sites_fractional": [["Al", 0.9617, 0.9633, 0.465], ["Ga", 0.2535, 0.2684, 0.4491], ["Al", 0.0014, 0.5275, 0.4552], ["Ga", 0.2221, 0.728, 0.4532], ["Al", 0.5199, 0.0118, 0.4574], ["Ga", 0.7304, 0.2195, 0.4593], ["Al", 0.4695, 0.478, 0.4571], ["Ga", 0.758, 0.762, 0.455], ["As", 0.1101, 0.3801, 0.4097], ["As", 0.3733, 0.1208, 0.4114], ["As", 0.1159, 0.8791, 0.4141], ["As", 0.3737, 0.6263, 0.4111], ["As", 0.6262, 0.3742, 0.4152], ["As", 0.875, 0.1153, 0.415], ["As", 0.6238, 0.876, 0.4099], ["As", 0.8683, 0.6297, 0.4081], ["Al", 0.9943, 0.2443, 0.366], ["Ga", 0.2479, 0.9981, 0.3657], ["Al", 0.9995, 0.7517, 0.3648], ["Ga", 0.2471, 0.4987, 0.3649], ["Al", 0.5006, 0.2507, 0.3667], ["Ga", 0.7508, 0.9997, 0.3651], ["Al", 0.4995, 0.7501, 0.365], ["Ga", 0.7466, 0.4961, 0.3655], ["As", 0.1246, 0.125, 0.3193], ["As", 0.3754, 0.375, 0.3193], ["As", 0.1246, 0.625, 0.3193], ["As", 0.3754, 0.875, 0.3193], ["As", 0.6246, 0.125, 0.3193], ["As", 0.8754, 0.375, 0.3193], ["As", 0.6246, 0.625, 0.3193], ["As", 0.8754, 0.875, 0.3193], ["Al", 0.0, 0.0, 0.2737], ["Ga", 0.25, 0.25, 0.2737], ["Al", 0.0, 0.5, 0.2737], ["Ga", 0.25, 0.75, 0.2737], ["Al", 0.5, 0.0, 0.2737], ["Ga", 0.75, 0.25, 0.2737], ["Al", 0.5, 0.5, 0.2737], ["Ga", 0.75, 0.75, 0.2737], ["As", 0.1246, 0.375, 0.2281], ["As", 0.3754, 0.125, 0.2281], ["As", 0.1246, 0.875, 0.2281], ["As", 0.3754, 0.625, 0.2281], ["As", 0.6246, 0.375, 0.2281], ["As", 0.8754, 0.125, 0.2281], ["As", 0.6246, 0.875, 0.2281], ["As", 0.8754, 0.625, 0.2281], ["Al", 0.0, 0.25, 0.1825], ["Ga", 0.25, 0.0, 0.1825], ["Al", 0.0, 0.75, 0.1825], ["Ga", 0.25, 0.5, 0.1825], ["Al", 0.5, 0.25, 0.1825], ["Ga", 0.75, 0.0, 0.1825], ["Al", 0.5, 0.75, 0.1825], ["Ga", 0.75, 0.5, 0.1825], ["As", 0.1246, 0.125, 0.1369], ["As", 0.3754, 0.375, 0.1369], ["As", 0.1246, 0.625, 0.1369], ["As", 0.3754, 0.875, 0.1369], ["As", 0.6246, 0.125, 0.1369], ["As", 0.8754, 0.375, 0.1369], ["As", 0.6246, 0.625, 0.1369], ["As", 0.8754, 0.875, 0.1369], ["Al", 0.0031, 0.9974, 0.0918], ["Ga", 0.2511, 0.2491, 0.0903], ["Al", 0.0013, 0.5012, 0.0896], ["Ga", 0.2559, 0.7436, 0.0926], ["Al", 0.5089, 0.9921, 0.0901], ["Ga", 0.7464, 0.2529, 0.0917], ["Al", 0.4977, 0.5031, 0.0892], ["Ga", 0.7495, 0.7515, 0.0885], ["As", 0.123, 0.3693, 0.042], ["As", 0.3872, 0.1242, 0.0464], ["As", 0.1335, 0.8708, 0.0485], ["As", 0.3797, 0.6339, 0.0425], ["As", 0.6257, 0.3792, 0.0431], ["As", 0.8702, 0.1189, 0.0494], ["As", 0.6213, 0.8662, 0.0384], ["As", 0.8898, 0.6399, 0.0429], ["Al", 0.9732, 0.2468, 0.0015], ["Ga", 0.2893, 0.9636, 0.0083], ["Al", 0.0343, 0.7619, 0.992], ["Ga", 0.2264, 0.5326, 0.002], ["Al", 0.519, 0.2326, 0.9977], ["Ga", 0.7324, 0.0245, 0.9998], ["Al", 0.5018, 0.7441, 0.9806], ["Ga", 0.7873, 0.4815, 0.0052], ["O", 0.2025, 0.5909, 0.8182], ["La", 0.3707, 0.349, 0.5455], ["O", 0.7576, 0.6, 0.5892], ["O", 0.8119, 0.0058, 0.5615], ["O", 0.5835, 0.345, 0.5671], ["O", 0.8862, 0.3706, 0.8812], ["O", 0.3507, 0.9048, 0.6461], ["La", 0.1055, 0.6854, 0.7347], ["Zr", 0.6475, 0.6062, 0.9164], ["O", 0.2555, 0.4616, 0.9478], ["La", 0.0084, 0.3067, 0.5303], ["O", 0.4703, 0.4919, 0.6981], ["La", 0.3599, 0.7275, 0.8287], ["O", 0.7192, 0.2043, 0.6287], ["Zr", 0.5361, 0.8716, 0.6408], ["O", 0.0306, 0.6793, 0.575], ["Zr", 0.3236, 0.9244, 0.9128], ["O", 0.2659, 0.1411, 0.7056], ["La", 0.5938, 0.3921, 0.6401], ["La", 0.4733, 0.7362, 0.5249], ["Zr", 0.4736, 0.6638, 0.7234], ["O", 0.5745, 0.2478, 0.6962], ["Zr", 0.2122, 0.4154, 0.8291], ["La", 0.2976, 0.9343, 0.7189], ["O", 0.1982, 0.2188, 0.5023], ["La", 0.2251, 0.2198, 0.93], ["O", 0.6863, 0.6997, 0.504], ["O", 0.628, 0.7674, 0.7459], ["O", 0.6147, 0.1273, 0.8824], ["O", 0.6776, 0.9275, 0.8166], ["O", 0.2626, 0.7574, 0.5108], ["O", 0.1698, 0.4392, 0.5524], ["La", 0.3386, 0.1185, 0.6267], ["Zr", 0.8897, 0.263, 0.6383], ["O", 0.3307, 0.0857, 0.8819], ["O", 0.2078, 0.8387, 0.8758], ["La", 0.0977, 0.2663, 0.7343], ["O", 0.5578, 0.3507, 0.7946], ["La", 0.657, 0.9319, 0.8906], ["O", 0.1613, 0.8375, 0.7913], ["O", 0.7074, 0.6153, 0.8556], ["O", 0.4681, 0.5872, 0.7856], ["O", 0.7336, 0.5376, 0.7741], ["O", 0.4997, 0.588, 0.9587], ["O", 0.6148, 0.1151, 0.4798], ["O", 0.39, 0.1454, 0.5559], ["O", 0.6191, 0.7698, 0.9406], ["O", 0.8021, 0.0133, 0.9441], ["Zr", 0.5627, 0.9469, 0.7665], ["Zr", 0.9861, 0.0153, 0.5735], ["La", 0.8424, 0.0436, 0.7959], ["O", 0.7861, 0.2667, 0.5124], ["O", 0.0433, 0.1286, 0.7939], ["O", 0.118, 0.6125, 0.4745], ["Zr", 0.579, 0.511, 0.8255], ["O", 0.9584, 0.9044, 0.8597], ["La", 0.3994, 0.3029, 0.734], ["O", 0.3694, 0.3684, 0.4688], ["O", 0.0198, 0.1688, 0.956], ["O", 0.0331, 0.0236, 0.51], ["O", 0.3727, 0.334, 0.6267], ["O", 0.8673, 0.1264, 0.8731], ["O", 0.8719, 0.0922, 0.6821], ["O", 0.9278, 0.4739, 0.4995], ["O", 0.3874, 0.8534, 0.9711], ["La", 0.8873, 0.5125, 0.8263], ["O", 0.0863, 0.8702, 0.6945], ["O", 0.8818, 0.3582, 0.9809], ["Zr", 0.16, 0.6127, 0.5424], ["O", 0.0964, 0.1137, 0.8786], ["O", 0.5205, 0.9725, 0.7023], ["O", 0.5306, 0.7129, 0.6653], ["O", 0.9572, 0.8831, 0.6181], ["La", 0.206, 0.0383, 0.8203], ["O", 0.858, 0.8872, 0.745], ["Zr", 0.9714, 0.0144, 0.9188], ["O", 0.58, 0.8313, 0.5794], ["Zr", 0.9868, 0.2443, 0.8474], ["O", 0.7814, 0.5425, 0.9486], ["O", 0.1081, 0.632, 0.9775], ["O", 0.4575, 0.8696, 0.8771], ["Zr", 0.8986, 0.9129, 0.6812], ["O", 0.0058, 0.8664, 0.9524], ["O", 0.4195, 0.8237, 0.7652], ["La", 0.7848, 0.794, 0.5625], ["O", 0.3509, 0.3676, 0.8708], ["O", 0.2319, 0.4144, 0.7216], ["O", 0.4287, 0.0557, 0.7877], ["O", 0.2349, 0.0279, 0.9573], ["O", 0.3021, 0.6934, 0.7072], ["O", 0.8727, 0.6999, 0.6956], ["La", 0.1626, 0.7997, 0.6245], ["O", 0.5006, 0.5292, 0.509], ["La", 0.7256, 0.4741, 0.5306], ["Zr", 0.7933, 0.7181, 0.7509], ["O", 0.8674, 0.8548, 0.4839], ["O", 0.9992, 0.176, 0.5948], ["O", 0.8462, 0.2657, 0.7973], ["O", 0.2727, 0.269, 0.7969], ["O", 0.721, 0.9146, 0.6594], ["O", 0.1, 0.6152, 0.6639], ["O", 0.4451, 0.9289, 0.4954], ["O", 0.6348, 0.1462, 0.9796], ["La", 0.7234, 0.3327, 0.7455], ["O", 0.4431, 0.2956, 0.9542], ["O", 0.0502, 0.3837, 0.8013], ["O", 0.1165, 0.3533, 0.8807], ["O", 0.7816, 0.4004, 0.6744], ["O", 0.9467, 0.6919, 0.7916], ["O", 0.6001, 0.4156, 0.8919], ["La", 0.0105, 0.4891, 0.9317], ["O", 0.0111, 0.3408, 0.6743], ["O", 0.2828, 0.6453, 0.5892], ["O", 0.1738, 0.9861, 0.5831], ["O", 0.4711, 0.5886, 0.8727], ["O", 0.8889, 0.3833, 0.5902], ["O", 0.5406, 0.0606, 0.6259], ["La", 0.2769, 0.508, 0.6561], ["Zr", 0.423, 0.4529, 0.9224], ["La", 0.4711, 0.2037, 0.843], ["O", 0.6849, 0.0862, 0.7467], ["La", 0.9132, 0.5527, 0.6364], ["O", 0.9977, 0.626, 0.8769], ["Zr", 0.6631, 0.0895, 0.678], ["La", 0.2597, 0.0213, 0.5151], ["Zr", 0.0541, 0.7685, 0.8432], ["La", 0.7394, 0.2523, 0.9185], ["La", 0.6411, 0.1366, 0.5588]]}, "definitions": "The barrier for holes is the channel's valence edge less the insulator's, and that for electrons is the insulator's conduction edge less the channel's. By our own rule, the glass's valence edge passes over one filled level for every 20 anions, which in oxides usually puts it 0.2 to 0.7 eV under the highest, and with nitrogen can put it further. Its conduction edge passes over up to as many empty levels that are spread over fewer than ten atoms.", "run_times": ["r²SCAN and HSE06 on the channel's crystal in our DFT code (8 atoms): 41 s on 16 vCPUs (AMD EPYC).", "melt, quench and vibrations of the glass with PET-MAD, 6 runs (100 atoms): 2,197 to 2,716 s each on 4 vCPUs (AMD EPYC).", "r²SCAN relaxation of the glass in our DFT code, 6 runs (100 atoms): 167 to 1,066 s each on 16 vCPUs (AMD EPYC, Intel Xeon).", "levels of the glass in our DFT code, once with HSE06 and twice with dielectric-dependent PBE0, 6 runs (100 atoms): 274 to 711 s each on 16 vCPUs (AMD EPYC, Intel Xeon).", "melt and quench of the insulator on the channel with PET-MAD, 10 runs (216 atoms): 861 to 2,227 s each on 16 vCPUs (AMD EPYC, Intel Xeon).", "r²SCAN relaxation of the stack in our DFT code, 10 runs (216 atoms): 243 to 708 s each on 16 vCPUs (Intel Xeon)."]}